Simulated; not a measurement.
{"material": "amorphous SiO₂/largely crystalline HfO₂ with an oxide layer of 75% Po and 25% Ta", "family": "dipole layers between amorphous silica and largely crystalline hafnia", "design": {"dopant": "Po", "codopant": "Ta", "share": 25}, "added_cations_1e14_per_cm2": {"Po": 5.44, "Ta": 1.81}, "method": "Learned potentials made this structure. NEP89 quenched the two films, and PET-MAD relaxed them, and then, with every mass set to 25 u, melted the middle of the stack at 5000 K, held it at 3200 K for 4.5 ps, cooled it to 1400 K in 9 ps and then to 100 K, and relaxed it. r²SCAN at 500 eV (PAW, Γ point, dipole correction) then relaxed it for up to 12 steps, towards 0.12 eV/Å. Atoms tagged 0 stayed where the potentials put them, and those tagged 2 moved as one body. The undoped stacks' and crystalline oxides' values were calculated beforehand in the DFT code, with the same PAW files. A threshold shift is the vacuum step of a blank, which is the same stack with a layer of HfO₂, less this stack's.", "check_against_measurements": "This method missed its check: for six elements, differences between mean shifts were 0.32 V off, where 0.25 was allowed and predicting no change gives 0.44. That supports a large change's direction, and not its size. The other quantities are unchecked. No measured shift was compared for Po.", "limits": "There is no silicon channel, gate metal or fixed charge, and the layer was put at the interface by hand. The potentials have no explicit long-range electrostatics. PET-MAD's energies favour large dipoles more than r²SCAN's do, so it probably exaggerates differences between layers. The slab's free faces can set its gap. The melt's height is fixed by an assumed volume for each oxide, which the added thickness mostly repeats.", "note": "This is one small glass. Its step scatters from glass to glass by 0.6 to 1.2 V, depending on the layer, so only the mean of many is a prediction. A state's shares are as the DFT code divides it among the atoms, and another division would give other shares.", "zero_of_the_shifts": "The blank only adds HfO₂ to HfO₂, which should shift nothing, yet its vacuum step lies 0.26 ± 0.05 V from that of the stack with no layer, for an unknown cause. So the zero of these shifts is unsure by about that much, and those from the blank were mostly more negative than the measured ones.", "threshold_shift_of_all_cells_V": {"mean": -0.857, "standard_error": 0.063, "cells": 126, "mean_from_the_stack_with_no_layer": -0.587}, "r2SCAN": {"vacuum_step_hafnia_less_silica_eV": -0.514, "slab_gap_eV": 2.964, "highest_filled_state_shares": {"Si": 0.0, "O": 0.94, "Hf": 0.05, "Ta": 0.0, "Po": 0.0}, "lowest_empty_state_shares": {"Si": 0.02, "O": 0.45, "Hf": 0.01, "Ta": 0.0, "Po": 0.51}, "threshold_shift_V": -0.646, "largest_force_left_eV_per_angstrom": 0.091, "dopants": {"Po": {"effective_coordination_number": 3.98, "oxygen_bond_angstrom": 2.102, "share_of_its_oxygens_on_Si": 0.48, "share_of_its_oxygens_on_Hf": 0.43}, "Ta": {"effective_coordination_number": 5.21, "oxygen_bond_angstrom": 1.954, "share_of_its_oxygens_on_Si": 0.18, "share_of_its_oxygens_on_Hf": 0.64}}, "Si_O_Si_bridges": 41, "oxygens_on_one_Si": 15, "O_O_bonds": 0}, "structure_from_the_learned_potentials": {"cell_angstrom": [10.5, 10.5, 30.0], "elements": "Si Si O O Si O Si O Si Si O O O O O O Si O O Si O O Si O O O O O Si O O O O Si O O Si Si O O Si O Si Si O O Si Si O O O O O O Si O O O O O O O Si O O Si O Si Si O O Si O O O O O O Hf O Hf O O O Hf O O O O O O O Hf O O Hf O O O Hf O Hf Hf Hf Hf O Hf O Hf Hf O Hf O O O O O Hf O O Hf Hf O O Hf Hf O O O O O O O O O Hf Hf O O O Hf O Hf Hf O Ta O O O O O O Po Po O O Ta O O O O Po Po O O Po O O Po", "tags": "0101000011100001110111100100111111100110000111000101011000111001111011102221111221112111112212221111212212212112212121122121211112111222112111121111111111111111111111111", "positions_angstrom": [[4.026, 0.804, 6.201], [7.095, 3.057, 12.061], [7.85, 9.579, 5.354], [8.084, 6.293, 9.98], [6.425, 9.243, 6.112], [7.815, 1.216, 8.568], [9.622, 6.257, 6.03], [5.628, 2.714, 8.848], [0.587, 5.486, 15.808], [2.356, 2.876, 10.752], [1.112, 3.622, 11.358], [0.784, 2.546, 5.51], [5.471, 4.987, 5.561], [0.204, 5.222, 5.329], [9.85, 6.064, 7.648], [5.963, 7.8, 9.706], [6.519, 1.52, 9.534], [2.946, 2.104, 12.07], [6.724, 6.075, 7.622], [6.648, 6.384, 9.235], [9.96, 4.513, 9.559], [3.524, 3.882, 10.2], [0.632, 4.616, 12.717], [9.876, 7.841, 5.683], [8.093, 5.905, 5.52], [0.176, 7.714, 11.152], [2.8, 4.302, 5.449], [1.184, 4.244, 7.522], [8.974, 5.104, 10.697], [5.72, 0.077, 9.83], [1.474, 6.182, 9.403], [2.108, 1.911, 9.466], [4.567, 4.933, 14.315], [4.718, 4.047, 9.136], [5.602, 5.248, 9.763], [3.598, 0.368, 7.734], [8.024, 10.09, 8.478], [1.507, 6.818, 10.914], [6.423, 6.463, 12.582], [4.524, 2.376, 6.044], [1.084, 0.961, 5.813], [5.212, 10.276, 5.728], [9.383, 9.387, 5.924], [6.437, 9.187, 10.406], [7.86, 4.049, 11.102], [10.108, 6.794, 16.106], [1.238, 4.073, 5.91], [2.177, 0.593, 8.523], [4.113, 4.438, 7.702], [1.326, 9.933, 12.115], [6.049, 7.687, 5.714], [1.837, 5.774, 12.102], [2.629, 0.649, 5.332], [8.014, 9.44, 9.965], [5.931, 7.93, 13.149], [6.734, 9.429, 7.714], [9.28, 9.691, 7.53], [1.032, 0.646, 7.4], [7.029, 1.752, 11.047], [3.808, 10.042, 11.666], [2.759, 7.848, 10.924], [10.432, 10.447, 5.231], [4.257, 4.004, 6.144], [6.38, 9.084, 12.032], [5.518, 3.501, 12.168], [2.471, 9.434, 11.032], [2.014, 9.859, 9.539], [0.467, 5.274, 8.542], [0.024, 1.813, 14.218], [9.792, 5.359, 12.064], [2.023, 5.849, 16.565], [6.55, 6.152, 6.027], [5.369, 9.681, 23.957], [7.834, 8.262, 22.614], [2.819, 9.805, 24.07], [6.486, 8.384, 14.586], [4.371, 6.406, 19.832], [0.136, 1.0, 22.104], [2.091, 10.018, 18.61], [10.342, 9.832, 24.113], [9.67, 1.258, 23.76], [9.689, 6.422, 19.967], [0.069, 8.05, 22.017], [9.413, 1.931, 15.492], [9.437, 4.596, 23.627], [1.438, 9.659, 16.492], [9.963, 3.515, 18.891], [7.122, 5.996, 20.582], [8.578, 1.391, 18.337], [0.034, 4.792, 21.958], [2.93, 6.462, 23.998], [7.858, 4.41, 22.443], [8.474, 3.29, 17.209], [0.434, 2.921, 23.907], [8.303, 6.288, 24.088], [6.59, 9.866, 22.387], [0.776, 1.106, 18.415], [7.389, 4.006, 18.985], [5.301, 4.885, 22.003], [5.522, 8.475, 16.36], [5.398, 1.206, 22.151], [4.673, 1.192, 20.039], [4.074, 8.144, 23.508], [1.763, 2.917, 22.381], [7.439, 10.253, 18.605], [2.586, 8.171, 22.094], [1.475, 9.868, 22.464], [9.755, 0.658, 13.324], [4.125, 0.958, 23.761], [9.91, 1.356, 20.02], [6.086, 8.487, 18.328], [9.496, 7.937, 23.665], [0.243, 6.348, 23.969], [5.32, 8.115, 21.857], [2.664, 4.71, 22.153], [8.901, 2.661, 21.061], [5.651, 1.648, 24.769], [5.571, 4.72, 19.874], [6.631, 10.233, 16.582], [8.521, 2.868, 24.469], [6.8, 6.236, 22.57], [4.81, 8.364, 19.866], [7.909, 0.778, 23.039], [4.51, 3.098, 20.281], [4.193, 4.845, 23.662], [8.813, 4.624, 20.37], [1.366, 2.635, 20.382], [4.693, 6.65, 16.512], [8.812, 10.06, 20.229], [3.35, 2.922, 23.831], [3.576, 9.94, 20.136], [0.986, 9.814, 20.357], [4.582, 4.756, 18.041], [5.422, 6.674, 23.944], [2.604, 1.053, 22.239], [1.557, 6.372, 22.4], [5.387, 4.668, 16.104], [4.347, 0.842, 14.399], [5.882, 4.201, 24.449], [7.327, 4.7, 16.394], [4.957, 1.23, 16.753], [6.192, 10.046, 20.373], [9.949, 8.351, 19.816], [6.711, 2.715, 23.529], [4.329, 7.635, 13.265], [3.237, 6.208, 18.04], [4.382, 2.974, 16.232], [7.606, 2.582, 13.477], [3.282, 8.114, 18.382], [5.954, 1.266, 18.547], [10.401, 4.194, 16.546], [2.023, 5.244, 19.144], [7.761, 0.82, 14.827], [2.442, 9.951, 14.703], [0.659, 8.569, 14.349], [9.081, 9.656, 15.541], [10.204, 8.606, 16.549], [8.846, 8.764, 17.991], [0.131, 3.204, 13.496], [3.446, 1.121, 18.244], [0.829, 5.365, 14.232], [10.076, 9.043, 12.706], [4.503, 5.591, 12.481], [0.73, 8.362, 18.305], [1.476, 1.267, 14.736], [4.715, 1.246, 12.465], [6.93, 2.162, 16.175], [4.035, 9.794, 16.283], [1.459, 3.26, 18.405]]}, "structure_after_r2SCAN": {"cell_angstrom": [10.5, 10.5, 30.0], "elements": "Si Si O O Si O Si O Si Si O O O O O O Si O O Si O O Si O O O O O Si O O O O Si O O Si Si O O Si O Si Si O O Si Si O O O O O O Si O O O O O O O Si O O Si O Si Si O O Si O O O O O O Hf O Hf O O O Hf O O O O O O O Hf O O Hf O O O Hf O Hf Hf Hf Hf O Hf O Hf Hf O Hf O O O O O Hf O O Hf Hf O O Hf Hf O O O O O O O O O Hf Hf O O O Hf O Hf Hf O Ta O O O O O O Po Po O O Ta O O O O Po Po O O Po O O Po", "tags": "0101000011100001110111100100111111100110000111000101011000111001111011102221111221112111112212221111212212212112212121122121211112111222112111121111111111111111111111111", "positions_angstrom": [[4.026, 0.804, 6.201], [7.04, 3.035, 12.057], [7.85, 9.579, 5.354], [8.057, 6.266, 9.986], [6.425, 9.243, 6.112], [7.815, 1.216, 8.568], [9.622, 6.257, 6.03], [5.628, 2.714, 8.848], [0.473, 5.358, 15.753], [2.352, 2.853, 10.754], [1.097, 3.602, 11.325], [0.784, 2.546, 5.51], [5.471, 4.987, 5.561], [0.204, 5.222, 5.329], [9.85, 6.064, 7.648], [5.954, 7.796, 9.692], [6.509, 1.51, 9.52], [2.935, 2.09, 12.074], [6.724, 6.075, 7.622], [6.632, 6.376, 9.229], [9.949, 4.512, 9.552], [3.518, 3.859, 10.198], [0.596, 4.552, 12.685], [9.876, 7.841, 5.683], [8.093, 5.905, 5.52], [0.166, 7.671, 11.093], [2.8, 4.302, 5.449], [1.184, 4.244, 7.522], [8.958, 5.088, 10.695], [5.715, 0.065, 9.809], [1.506, 6.147, 9.388], [2.106, 1.899, 9.468], [4.484, 4.886, 14.237], [4.71, 4.038, 9.134], [5.58, 5.248, 9.76], [3.598, 0.368, 7.734], [8.024, 10.09, 8.478], [1.508, 6.787, 10.898], [6.374, 6.425, 12.488], [4.524, 2.376, 6.044], [1.084, 0.961, 5.813], [5.212, 10.276, 5.728], [9.383, 9.387, 5.924], [6.428, 9.179, 10.393], [7.889, 4.005, 11.144], [10.003, 6.682, 15.988], [1.238, 4.073, 5.91], [2.177, 0.593, 8.523], [4.113, 4.438, 7.702], [1.317, 9.88, 12.08], [6.049, 7.687, 5.714], [1.834, 5.737, 12.084], [2.629, 0.649, 5.332], [8.012, 9.434, 9.966], [5.905, 7.875, 13.103], [6.734, 9.429, 7.714], [9.28, 9.691, 7.53], [1.032, 0.646, 7.4], [6.991, 1.739, 11.032], [3.8, 10.045, 11.628], [2.762, 7.819, 10.908], [10.432, 10.447, 5.231], [4.257, 4.004, 6.144], [6.368, 9.067, 12.021], [5.476, 3.519, 12.1], [2.475, 9.406, 11.002], [2.013, 9.841, 9.516], [0.467, 5.274, 8.542], [-0.062, 1.724, 14.132], [9.787, 5.364, 12.051], [1.898, 5.713, 16.515], [6.55, 6.152, 6.027], [5.183, 9.5, 23.89], [7.649, 8.081, 22.548], [2.634, 9.624, 24.004], [6.504, 8.254, 14.542], [4.26, 6.257, 19.733], [-0.047, 0.82, 22.034], [1.95, 9.881, 18.549], [10.156, 9.652, 24.047], [9.485, 1.077, 23.694], [9.572, 6.255, 19.865], [-0.124, 7.869, 21.942], [9.346, 1.815, 15.418], [9.252, 4.415, 23.561], [1.337, 9.53, 16.411], [9.829, 3.389, 18.817], [6.975, 5.827, 20.515], [8.458, 1.236, 18.268], [-0.159, 4.627, 21.883], [2.745, 6.282, 23.931], [7.673, 4.229, 22.377], [8.342, 3.18, 17.163], [0.249, 2.74, 23.84], [8.118, 6.107, 24.022], [6.405, 9.686, 22.321], [0.648, 0.957, 18.344], [7.244, 3.842, 18.915], [5.124, 4.695, 21.919], [5.439, 8.326, 16.272], [5.213, 1.025, 22.085], [4.54, 1.025, 19.963], [3.888, 7.964, 23.442], [1.578, 2.736, 22.315], [7.311, 10.105, 18.547], [2.401, 7.991, 22.028], [1.29, 9.687, 22.397], [9.683, 0.567, 13.224], [3.94, 0.777, 23.694], [9.773, 1.19, 19.949], [5.948, 8.356, 18.242], [9.31, 7.756, 23.599], [0.058, 6.167, 23.903], [5.131, 7.949, 21.783], [2.478, 4.529, 22.087], [8.766, 2.499, 20.978], [5.466, 1.468, 24.702], [5.42, 4.551, 19.801], [6.55, 10.094, 16.491], [8.336, 2.687, 24.403], [6.614, 6.056, 22.504], [4.667, 8.226, 19.789], [7.724, 0.597, 22.973], [4.332, 2.932, 20.158], [4.008, 4.664, 23.596], [8.668, 4.476, 20.317], [1.213, 2.478, 20.315], [4.569, 6.523, 16.461], [8.661, 9.885, 20.151], [3.164, 2.741, 23.765], [3.42, 9.798, 20.075], [0.831, 9.639, 20.289], [4.438, 4.594, 17.957], [5.237, 6.493, 23.878], [2.418, 0.873, 22.173], [1.372, 6.191, 22.333], [5.254, 4.538, 16.038], [4.354, 0.732, 14.346], [5.696, 4.02, 24.382], [7.184, 4.579, 16.324], [4.856, 1.08, 16.667], [6.039, 9.874, 20.298], [9.812, 8.185, 19.747], [6.525, 2.534, 23.463], [4.302, 7.622, 13.246], [3.119, 6.074, 17.975], [4.289, 2.824, 16.127], [7.409, 2.449, 13.475], [3.142, 7.978, 18.321], [5.831, 1.1, 18.48], [10.25, 4.092, 16.467], [1.899, 5.087, 19.064], [7.702, 0.687, 14.83], [2.325, 9.843, 14.644], [0.623, 8.452, 14.224], [9.04, 9.566, 15.441], [10.096, 8.473, 16.492], [8.719, 8.608, 17.893], [0.029, 3.115, 13.397], [3.333, 0.945, 18.134], [0.818, 5.234, 14.198], [10.055, 9.001, 12.619], [4.462, 5.569, 12.426], [0.6, 8.208, 18.224], [1.395, 1.166, 14.648], [4.694, 1.221, 12.455], [6.847, 2.016, 16.151], [3.949, 9.625, 16.179], [1.324, 3.129, 18.384]]}, "run_times": ["melt and quench of 2 cells with the learned potential PET-MAD, 64 runs (169 atoms): 2,143 to 4,948 s each on 4 vCPUs (AMD EPYC, Intel Xeon).", "r²SCAN relaxation, 128 runs (169 atoms): 543 to 2,041 s each on 16 vCPUs (AMD EPYC, Intel Xeon).", "HSE06 single point, 4 runs (169 atoms): 779 to 1,603 s each on 16 vCPUs (AMD EPYC)."]}